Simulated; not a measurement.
{"formula": "C13H15FN2O2", "space_group": "C2/c", "property": "spin–orbit splittings at the band edges", "method": {"name": "r²SCAN with spin–orbit coupling", "program": "dft", "known_error": "In our tests on 11 semiconductors with no atom heavier than tellurium, r²SCAN's split-off energies were typically 5% under the measured ones (in Carrier and Wei, arXiv:cond-mat/0403409), while its gaps are usually too narrow, and its spin splittings have had only one test against measurement (Sakano et al., arXiv:1205.3005)."}, "notes": ["The bands, and so the gap, were made self-consistent with spin–orbit coupling, with no atom moved.", "The crystal has an inversion, which with time reversal keeps every level twofold, so no band's spins are split.", "Coordinates of k are in the reciprocal axes of the conventional cell.", "The remaining notes are on the crystal's structure and ground state.", "In a crystal of molecules, the gap in r²SCAN+rVV10 was typically 35 to 45% narrower than by G₀W₀ in our tests."], "structure": {"cell": {"a": 16.16, "b": 10.165, "c": 7.373, "beta": 109.39}, "sites": [["C", "4e", 0, 0.1231, 0.25], ["C", "8f", 0.0706, 0.088, 0.8709], ["C", "8f", 0.0731, 0.0511, 0.3753], ["C", "8f", 0.1413, 0.1616, 0.9913], ["C", "8f", 0.1489, 0.1132, 0.5003], ["C", "8f", 0.2133, 0.0979, 0.1128], ["C", "8f", 0.2176, 0.0403, 0.6168], ["H", "4e", 0, 0.7458, 0.25], ["H", "8f", 0.0474, 0.3067, 0.3493], ["H", "8f", 0.0688, 0.4305, 0.6159], ["H", "8f", 0.071, 0.5028, 0.4334], ["H", "8f", 0.1372, 0.2682, 0.9866], ["H", "8f", 0.1532, 0.2197, 0.5045], ["H", "8f", 0.2244, 0.4123, 0.2869], ["H", "8f", 0.2323, 0.3466, 0.792], ["O", "8f", 0.1031, 0.4381, 0.5292], ["N", "4e", 0, 0.2533, 0.25], ["N", "4e", 0, 0.848, 0.25], ["F", "4e", 0, 0.5894, 0.25]], "relaxed_in": "r²SCAN+rVV10", "starting_structure": "a measured one from the Crystallography Open Database"}, "values": {"r²SCAN_gap_without_the_coupling_eV": 2.2, "r²SCAN_gap_with_the_coupling_eV": 2.2, "valence_top_at": "zone-boundary point k = (1, 0, 0)", "conduction_bottom_at": "near k = (0, 0.33, 0)", "valence_spin_splitting_meV": 0, "valence_spin_splitting_coefficient_α_eV_Å": 0, "conduction_spin_splitting_meV": 0, "conduction_spin_splitting_coefficient_α_eV_Å": 0}, "ground_state": {"method": "r²SCAN+rVV10", "program": "dft", "energy_above_hull_meV_per_atom": 121, "magnetic_order": "none"}, "notes_on_the_results": {"notes": ["Without the coupling, neither edge is a threefold level that lies clear of the other bands, so no split-off energy is given.", "The remaining notes are on the crystal's structure and ground state.", "Its volume ends 6% smaller than in the measured structure from which it began. The calculation leaves out thermal and zero-point expansion."]}, "run_times": {"this_property": ["r²SCAN single point, 2 runs (66 atoms): 11 s (24 k-points) and 12 s (75 k-points) on 16 vCPUs (AMD EPYC).", "r²SCAN single point with band energies, 2 runs (66 atoms, 24 k-points): 14 s (bands at 36 k-points) and 22 s (bands at 69 k-points) on 16 vCPUs (AMD EPYC).", "r²SCAN+SOC single point with band energies (66 atoms, 24 k-points, with a search for the band edges over many further k-points): 25 s on 16 vCPUs (AMD EPYC).", "Together these used 22 vCPU-minutes."]}}